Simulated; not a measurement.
{"formula": "Ca3Pd8Au", "space_group": "R3m", "property": "Bader charges", "method": {"name": "r²SCAN, with Bader's analysis of the density", "program": "our DFT code", "known_error": "In our tests on over 100 crystals, our DFT code's and VASP's mean charges of an element differed by 0.01 e in the median, and by about 0.3 e at most, in perchlorates, where our DFT code's match a calculation with all the electrons."}, "notes": ["Sites are numbered by element in the order of the structure's list, and are given only where an element's atoms differ by 0.05 e or more.", "A Bader charge is not an oxidation state: in a salt it's usually smaller, and in an alloy it also counts how the atoms share the space.", "Our own script averages the atoms' charges, and gives any maximum of the density on a bond between two like atoms of a non-metal or metalloid to those atoms.", "Electrons between the atoms, as in an electride, count as an atom's unless the density has a maximum there.", "The values leave out spin–orbit coupling."], "values": {"mean_charges_e": {"Ca": 1.4, "Pd": -0.47, "Au": -0.44}, "charges_of_unlike_sites_e": {"Pd1": -0.3, "Pd2": -0.63, "Pd3": -0.5, "Pd4": -0.45}, "mean_basin_volumes_Å3": {"Ca": 13.1, "Pd": 19.5, "Au": 23.1}}, "structure": {"cell": {"a": 5.358, "c": 26.302}, "sites": [["Ca", "3a", 0, 0, 0], ["Ca", "3a", 0, 0, 0.1302], ["Ca", "3a", 0, 0, 0.5158], ["Pd", "3a", 0, 0, 0.3181], ["Pd", "3a", 0, 0, 0.8184], ["Pd", "9b", 0.167, 0.833, 0.4013], ["Pd", "9b", 0.1668, 0.8332, 0.9021], ["Au", "3a", 0, 0, 0.6364]], "relaxed_in": "r²SCAN", "starting_structure": "a calculated one from the Alexandria database"}, "ground_state": {"method": "r²SCAN", "program": "our DFT code", "energy_above_hull_meV_per_atom": 20, "magnetic_order": "none"}, "run_times": {"this_property": ["Our DFT code, r²SCAN single point with Bader charges (12 atoms, 500 k-points): 49 s on 4 vCPUs (AMD EPYC)."]}}